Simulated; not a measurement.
{"material": "Bi₂Te₃ on ZrNI", "family": "stacked monolayers of unlike semiconductors", "design": {"first": "ZrNI", "second": "Bi2Te3"}, "what": "The band offsets of one monolayer on another. The barrier for an electron is the second sheet's conduction edge less the first's, and for a hole the first's valence edge less the second's. Where a sheet's two faces are of different elements, the one named last faces the other sheet. A polar sheet's free structure may be given either way up. No sheet's stability was tested. Structures are Cartesian, in Å.", "method": "The programs are VASP 6.6.1 (our patched build r9) and our DFT code, both without spin polarisation. Each free sheet is relaxed in r²SCAN+rVV10 in VASP, within its structure type, after a rough relaxation in PBEsol. Its band edges against the vacuum are from HSE06 in VASP, plus a shift by spin–orbit coupling. Its r²SCAN edges, which are given for comparison, are also VASP's, without the coupling. For ZrNI, the spin–orbit shift is from r²SCAN in VASP. For Bi₂Te₃, the spin–orbit shift is the difference between HSE06's bands with and without the coupling, in our DFT code. That sheet's bands are then interpolated onto a finer k-mesh, with the help of r²SCAN's bands with the coupling, also from our DFT code. A slightly strained common cell gives the spacing, the binding and the dipole that joining makes, which is added to the offsets. The stack is relaxed in r²SCAN+rVV10 in VASP, with no dipole correction. Its binding and dipole are from single points in r²SCAN+rVV10 in our DFT code, with a dipole correction and without spin–orbit coupling. The common cell stands for a twisted or incommensurate stack, on which the spacing and binding depend. The sheets' mixing of states and screening of each other are left out, as are excitons, and an alloy is one ordered cell. The check against measurements used only VASP, with spin–orbit shifts from r²SCAN, so the steps in our DFT code are untested against measurement.", "check_against_measurements": {"summary": "No barrier for electrons was scored against a measurement in this family. Five between dichalcogenides of Mo, W or Pt were missed by 0.07 eV on average (Baranowski 2017, Li 2021, Catanzaro 2023, Zhao 2024, Zhang 2025). The one that was found for another sheet, from MoS₂ into BN, is converted from two measurements for holes that disagree (Xing 2020, Huberich 2026), and the calculation is 1.3 eV under their mean. The barrier for holes failed its check, mostly through doubtful measurements that it missed by up to 2.8 eV, as from WSe₂ into SnS₂ (Zribi 2019). It was 0.4 to 0.5 eV too small into BN from three dichalcogenides (Ulstrup 2019, Sushko 2020, Magorrian 2022), and 0.4 too large from MoSe₂ into PbI₂ (Xiao 2020). From WS₂ into GaS it is 0.97 eV, against 0.58 for stoichiometric GaS and 0.92 for a sulphur-poor film (Lu 2021). The least change below is a guess from those misses. No binding energy was checked.", "properties": {"barrier for electrons": {"bar": "unchecked", "least_change_taken_as_resolved": "0.6 eV"}}, "failed": {"barrier for holes": "an error in a change of 1.12 eV, against a bar of 0.35 and 1.07 for predicting no change, mostly through three doubtful measurements among nine"}}, "caution": "Some of these results are doubtful; see the notes after them.", "first": {"name": "ZrNI", "formula": "ZrNI", "structure_type": "like β-ZrNCl", "edges_against_the_facing_vacuum_eV": {"r2SCAN": {"valence": -5.432, "conduction": -4.397}, "HSE06": {"valence": -5.728, "conduction": -4.191}, "HSE06_with_spin_orbit_shift": {"valence": -5.343, "conduction": -4.175}}, "edges_in_this_cell's_zone": ["Γ", "K"], "gap_eV": 1.168, "least_direct_gap_eV": 2.398, "vacuum_rise_from_far_to_facing_side_eV": -0.0, "before_relaxing": {"symbols": ["I", "Zr", "N", "N", "Zr", "I"], "cell": [[3.62, 0.0, 0.0], [-1.81, 3.135012, 0.0], [0.0, 0.0, 21.206068]], "positions": [[1.81, 1.045004, 7.0], [0.0, 0.0, 9.303034], [-0.0, 2.090008, 9.753034], [0.0, 0.0, 11.453034], [-0.0, 2.090008, 11.903034], [1.81, 1.045004, 14.206068]]}, "relaxed": {"symbols": ["I", "Zr", "N", "N", "Zr", "I"], "cell": [[3.727446, 0.0, 0.0], [-1.863723, 3.228063, 0.0], [0.0, 0.0, 20.955264]], "positions": [[1.863723, 1.076021, 7.0], [0.0, -0.0, 9.203664], [0.0, 2.152042, 9.609057], [0.0, -0.0, 11.346207], [0.0, 2.152042, 11.7516], [1.863723, 1.076021, 13.955264]]}}, "second": {"name": "Bi2Te3", "formula": "Bi2Te3", "structure_type": "five planes, like Bi₂Te₃", "edges_against_the_facing_vacuum_eV": {"r2SCAN": {"valence": -5.629, "conduction": -4.309}, "HSE06": {"valence": -5.79, "conduction": -4.307}, "HSE06_with_spin_orbit_shift": {"valence": -5.586, "conduction": -5.146}}, "edges_in_this_cell's_zone": ["0.28 Å⁻¹ from Γ", "Γ"], "gap_eV": 0.439, "least_direct_gap_eV": 0.609, "vacuum_rise_from_far_to_facing_side_eV": -0.0, "before_relaxing": {"symbols": ["Te", "Bi", "Te", "Bi", "Te"], "cell": [[4.5, 0.0, 0.0], [-2.25, 3.897114, 0.0], [0.0, 0.0, 20.0]], "positions": [[0.0, 0.0, 7.0], [0.0, 2.598076, 8.5], [2.25, 1.299038, 10.0], [0.0, 0.0, 11.5], [0.0, 2.598076, 13.0]]}, "relaxed": {"symbols": ["Te", "Bi", "Te", "Bi", "Te"], "cell": [[4.37051, 0.0, 0.0], [-2.185255, 3.784972, 0.0], [0.0, 0.0, 21.554565]], "positions": [[0.0, 0.0, 7.0], [-0.0, 2.523315, 8.7212], [2.185255, 1.261657, 10.777283], [-0.0, 0.0, 12.833365], [0.0, 2.523315, 14.554565]]}}, "alignment": "type II, with electrons in Bi₂Te₃ and holes in ZrNI, 0.28 eV apart", "barriers_from_first_into_second_eV": {"electron": -0.891, "hole": 0.163}, "stack": {"principal_strains": [[0.0077, 0.0077], [-0.0076, -0.0076]], "spacing_A": 3.746, "rigid_binding_meV_per_A2": 13.83, "rise_of_second_sheet_by_the_dipole_eV": 0.08, "before_relaxing": {"symbols": ["I", "Zr", "N", "N", "Zr", "I", "I", "Zr", "N", "N", "Zr", "I", "I", "Zr", "N", "N", "Zr", "I", "I", "Zr", "N", "N", "Zr", "I", "Te", "Bi", "Te", "Bi", "Te", "Te", "Bi", "Te", "Bi", "Te", "Te", "Bi", "Te", "Bi", "Te"], "cell": [[7.512639, 0.0, 0.0], [-3.75632, 6.506136, 0.0], [0.0, 0.0, 32.136829]], "positions": [[1.87816, 1.084356, 7.0], [0.0, 0.0, 9.203664], [-0.0, 2.168712, 9.609057], [0.0, 0.0, 11.346207], [-0.0, 2.168712, 11.7516], [1.87816, 1.084356, 13.955264], [-0.0, 4.337424, 7.0], [-1.87816, 3.253068, 9.203664], [-1.87816, 5.42178, 9.609057], [-1.87816, 3.253068, 11.346207], [-1.87816, 5.42178, 11.7516], [-0.0, 4.337424, 13.955264], [5.634479, 1.084356, 7.0], [3.756319, 0.0, 9.203664], [3.756319, 2.168712, 9.609057], [3.756319, 0.0, 11.346207], [3.756319, 2.168712, 11.7516], [5.634479, 1.084356, 13.955264], [3.756319, 4.337424, 7.0], [1.878159, 3.253068, 9.203664], [1.878159, 5.42178, 9.609057], [1.878159, 3.253068, 11.346207], [1.878159, 5.42178, 11.7516], [3.756319, 4.337424, 13.955264], [4.066319, 2.338712, 25.136829], [2.814213, 0.17, 23.415629], [1.562106, 2.338712, 21.359546], [4.066319, 2.338712, 19.303464], [2.814213, 0.17, 17.582264], [0.31, 4.507424, 25.136829], [-0.942107, 2.338712, 23.415629], [-2.194213, 4.507424, 21.359546], [0.31, 4.507424, 19.303464], [-0.942107, 2.338712, 17.582264], [0.31, 0.17, 25.136829], [2.814212, 4.507424, 23.415629], [5.318426, 0.17, 21.359546], [0.31, 0.17, 19.303464], [2.814212, 4.507424, 17.582264]]}, "relaxed": {"symbols": ["I", "Zr", "N", "N", "Zr", "I", "I", "Zr", "N", "N", "Zr", "I", "I", "Zr", "N", "N", "Zr", "I", "I", "Zr", "N", "N", "Zr", "I", "Te", "Bi", "Te", "Bi", "Te", "Te", "Bi", "Te", "Bi", "Te", "Te", "Bi", "Te", "Bi", "Te"], "cell": [[7.512639, 0.0, 0.0], [-3.75632, 6.506136, 0.0], [0.0, 0.0, 32.265012]], "positions": [[1.878481, 1.084097, 7.000033], [7.512344, 0.000569, 9.193946], [0.000966, 2.168524, 9.592872], [7.511731, 0.000766, 11.321638], [-0.000636, 2.168983, 11.721396], [1.868766, 1.093149, 13.912462], [-0.000115, 4.337429, 7.000255], [-1.877087, 3.252747, 9.193842], [-1.878589, 5.421198, 9.593316], [-1.875173, 3.251828, 11.322171], [-1.877493, 5.422082, 11.720358], [0.002348, 4.339395, 13.933591], [5.634542, 1.08463, 7.00007], [-5.2e-05, 6.505748, 9.193738], [3.756599, 2.168895, 9.593477], [-0.000884, 6.505381, 11.322767], [3.756355, 2.16834, 11.719612], [5.628743, 1.075786, 13.921118], [3.755945, 4.337463, 7.0], [1.877453, 3.253447, 9.193914], [1.877453, 5.422452, 9.593268], [1.877039, 3.254261, 11.322058], [1.878205, 5.421523, 11.720893], [3.768992, 4.335293, 13.899953], [4.066313, 2.339093, 25.263988], [2.81391, 0.169685, 23.529979], [1.564009, 2.335576, 21.464177], [4.068435, 2.337591, 19.397948], [2.823324, 0.160119, 17.661712], [0.310107, 4.507267, 25.265012], [-0.941944, 2.338962, 23.529893], [-2.199094, 4.507825, 21.465223], [0.308184, 4.506311, 19.401144], [-0.936053, 2.345829, 17.656697], [0.309823, 0.169566, 25.263989], [2.814952, 4.507017, 23.529471], [5.320605, 0.172904, 21.463125], [0.310239, 0.172109, 19.398579], [2.798673, 4.510473, 17.670746]]}}, "notes_on_the_results": {"warnings": ["One barrier is too near zero for this method to settle the type of alignment."]}, "run_times": ["HSE06 bands of a free sheet in our DFT code, on 12×12 k-points (5 atoms): 51 s on 16 vCPUs (AMD EPYC).", "HSE06 bands of a free sheet with spin–orbit coupling in our DFT code, on 12×12 k-points (5 atoms): 3,155 s on 16 vCPUs (Intel Xeon).", "r²SCAN bands of a free sheet with spin–orbit coupling in our DFT code, on 24×24 k-points (5 atoms): 75 s on 16 vCPUs (Intel Xeon).", "single point in r²SCAN+rVV10, in our DFT code, 3 runs (15 to 39 atoms): 26 to 38 s each on 8 vCPUs (AMD EPYC, Intel Xeon)."]}